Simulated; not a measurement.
{"title": "Diffusion of Ni through OsAl, by Al vacancies", "series": ["Guests in OsAl, on the Al site", "Ni in intermetallic compounds, on a host atom's site"], "method": "Plane-wave PAW DFT in our DFT code, in a neutral periodic cell of the ideal crystal, of fixed size, at 0 K, with no zero-point energy or spin–orbit coupling. The learned potentials PET-MAD-S 1.6 and PET-OMat-S 1.0 proposed starting structures, and give none of the values. r²SCAN relaxed them with quicker settings: a 2×2×2 k-mesh, a smearing of 0.2 eV, coarser grids, larger cores for a host's late metals, and plane waves that fade out around 390 eV. r²SCAN's energies are single points at those structures, on a 5×5×5 mesh (interpolated from a coarser one) with that cutoff at 570 eV and a search for lower electronic and magnetic states, and are extrapolated from a smearing of 0.1 eV to none. PBEsol, RPBE and optB86b-vdW gave single points on the coarse mesh, with spin only where r²SCAN has moments and with those structures stretched to each one's own lattice, and take r²SCAN's correction for the mesh.", "search": "As the barrier was high, each potential led a search of its own. In the one that is kept, the potential found 13 forms and tried 76 paths between them. Over both, r²SCAN made 45 relaxations, screened the saddles that could matter by single points, and made 22 climbing-image elastic bands, from bent starts. No saddle's vibrations were calculated. The search allows one vacancy, within 5.4 Å of the guest, and at most one host atom on a wrong site, so it leaves out clusters of vacancies. This is diffusion through the perfect lattice, while in a real film grain boundaries are often much faster.", "definitions": "The migration barrier is the highest saddle of the lowest path found on which the guest can travel without end, over the defect's lowest form. The pair has to travel as a whole, so the vacancy must also get round the guest, or leave it and come back. A binding energy is positive where the two attract. The activation energies are the highest saddle over the lone guest on its site, with and without the cost of making the vacancy, and hold at low temperature while few guests are paired. But where a vacancy costs less than the binding energy, most guests on these sites are paired in equilibrium, so the one with equilibrium vacancies counts from the pair, and equals the migration barrier. Clusters aren't allowed for. A guest that prefers another sort of site has to pay that difference too. A removed host atom goes to a reservoir at either of two limits. Each is where the host meets that pure element (hexagonal close-packed Os; face-centred cubic Al) or, if that comes first, where the other element's vacancies cost nothing. Each method has its own limits, which are named as in r²SCAN. These are outer bounds, which ignore antisites, the host's other compounds and any that the guest would form. A relaxation volume is by how much the defect would swell a free crystal, and directions are on the conventional cell's three axes.", "known_errors": "Against measurements, the main method's activation energies with equilibrium vacancies, taken at a pure element's chemical potential or midway between the two and not at these records' narrower limits, were 51% off on average (2.25 eV, and at worst 101% too high, for Mo in MoSi₂) for 10 cases in TiC, ZrC, NbC, NiAl, MoSi₂, TiSi₂, CoSi₂ and TiN, and 9 were too high. That misses our mark for the values. The other functionals erred alike. The cell's size and the search's limits explain a part. The rest, which wasn't tested, is probably that real samples are off stoichiometry, and diffuse by clusters of defects or along boundaries. So diffusion in a real film may be many decades faster. The barrier wasn't checked apart from the other terms. In tests, a final mesh 1.6 times as dense moved 9 barriers by 0.01 eV on average (0.4% of their size, and 0.03 eV at most), and 21 vacancies' formation energies by 0.03 eV on average (1.4% of their size, and 0.13 eV at most). Cells of twice the size moved 14 barriers by 0.09 eV on average (3.0% of their size, and 0.39 eV at most), and 12 vacancies' formation energies by 0.07 eV on average (2.3% of their size, and 0.29 eV at most). VASP in our DFT code's place moved 7 barriers by 0.01 eV on average (0.3% of their size, and 0.02 eV at most), and 4 vacancies' formation energies by 0.01 eV on average (0.3% of their size, and 0.02 eV at most). The search can miss a lower path or form. Of 53 routes that a test searched again, twice as hard and with other potentials, 4 ended with a saddle or a resting form over 0.1 eV lower, and 2 with one that much higher, by up to 23% of the barrier. Binding energies are less sure in proportion. The denser mesh moved 7 of them by 0.03 eV on average (9% of their size, and 0.06 eV at most), and the larger cells moved 10 by 0.04 eV (10%, and 0.14 eV at most).", "doubts": ["Some of these results are doubtful; see the notes after them."], "host": {"name": "OsAl", "structure": "CsCl type", "space_group": "Pm-3m (221)", "r²SCAN lattice constants, Å": [2.998, 2.998, 2.998], "r²SCAN bulk modulus, GPa": 253, "supercell": "108 sites, at least 12.72 Å from their images", "formation energy, eV per atom": {"r²SCAN": -0.44, "PBEsol": -0.35, "RPBE": -0.36, "optB86b-vdW": -0.37}, "r²SCAN mean Bader charges, e": {"Os": -2.29, "Al": 2.29}, "r²SCAN chemical potentials, in eV from the pure elements'": {"Os-rich": {"Os": 0.0, "Al": -0.89}, "Al-rich": {"Os": -0.89, "Al": 0.0}}}, "values": {"migration barrier, eV": {"r²SCAN": 4.04, "PBEsol": 3.91, "RPBE": 3.63, "optB86b-vdW": 3.64}, "vacancy's formation energy, eV": {"against pure Al": {"r²SCAN": 3.09, "PBEsol": 3.01, "RPBE": 2.78, "optB86b-vdW": 2.98}, "Os-rich": {"r²SCAN": 2.2, "PBEsol": 2.31, "RPBE": 2.06, "optB86b-vdW": 2.25}, "Al-rich": {"r²SCAN": 3.09, "PBEsol": 3.01, "RPBE": 2.78, "optB86b-vdW": 2.98}}, "activation energy with equilibrium vacancies, eV": {"Os-rich": {"r²SCAN": 6.13, "PBEsol": 6.03, "RPBE": 5.5, "optB86b-vdW": 5.7}, "Al-rich": {"r²SCAN": 7.02, "PBEsol": 6.73, "RPBE": 6.22, "optB86b-vdW": 6.44}}, "the lone vacancy": "It rebuilds itself, which gains 1.41 eV in r²SCAN with the quicker settings. Empty or shared site: Os. An atom of Os stands on a site of Al.", "binding energy of the lowest pair, eV": {"r²SCAN": 0.11, "PBEsol": 0.19, "RPBE": 0.18, "optB86b-vdW": 0.18}, "activation energy at a fixed concentration of vacancies, eV": {"r²SCAN": 3.93, "PBEsol": 3.72, "RPBE": 3.44, "optB86b-vdW": 3.45}, "the path's highest hop that moves the guest": {"in which": "the guest moves 2.5 Å", "its top over the lowest pair, eV": {"r²SCAN": 1.83, "PBEsol": 1.75, "RPBE": 1.57, "optB86b-vdW": 1.64}}, "directions": "That barrier is for travel in all three dimensions.", "agreement": "r²SCAN, PBEsol, RPBE and optB86b-vdW put the migration barrier from 3.63 to 4.04 eV, a spread of 10% of r²SCAN's value."}, "rates": {"about": "Each is log₁₀ of a rate in s⁻¹, as ν exp(−E/kT) with that functional's energy. ν is 7.1 THz, the frequency in a sine-shaped well of the limiting hop's r²SCAN height, length and mass. That leaves out the entropy and the number of equivalent hops, which can add two or more decades, and an error of 0.1 eV is 0.75 decades at 400 °C.", "one pair's passages over the highest saddle": {"100 °C": {"r²SCAN": -41.7, "PBEsol": -39.9, "RPBE": -36.1, "optB86b-vdW": -36.3}, "400 °C": {"r²SCAN": -17.4, "PBEsol": -16.4, "RPBE": -14.3, "optB86b-vdW": -14.4}, "800 °C": {"r²SCAN": -6.1, "PBEsol": -5.5, "RPBE": -4.2, "optB86b-vdW": -4.2}}}, "the lowest form, in r²SCAN": {"form": "The guest is on a site of Al, 0.19 Å from its centre. Empty or shared site: Os (2.4 Å from the guest). An atom of Os (2.6 Å from the guest) stands on a site of Al.", "guest's nearest atoms' distances, Å": {"Os": [2.52, 2.52, 2.55, 2.58, 2.6, 2.6, 2.61, 2.66], "Al": [2.9, 2.92, 3.12, 3.12, 3.18]}, "guest's Bader charge, e": 0.11, "guest's Bader volume, Å³": 10.8, "guest's moment, μB": 0.0, "relaxation volume, Å³": -4.1, "atoms around the guest (x y z from it, Å)": "Os 1.42 -1.33 1.60; Os -1.60 -1.34 -1.42; Os -1.55 -1.31 1.54; Os 1.40 1.67 -1.39; Os 1.39 1.58 1.52; Os -1.52 1.58 -1.39; Os 0.08 -2.61 -0.08; Os -1.52 1.57 1.52; Al -0.03 0.13 -2.89; Al 2.91 0.14 0.03; Al -0.08 0.16 3.11; Al -3.12 0.16 0.07; Al -0.09 3.18 0.09"}, "the highest saddle, in r²SCAN": {"on a hop in which": "an atom of Al moves 3.05 Å", "that atom's nearest atoms' distances, Å": {"Os": [2.36, 2.37, 2.37, 2.37]}, "guest's nearest atoms' distances, Å": {"Os": [2.52, 2.52, 2.55, 2.55, 2.56, 2.56, 2.57, 2.57], "Al": [2.98, 2.99, 3.01, 3.06, 3.07]}, "guest's Bader charge, e": 0.14, "guest's Bader volume, Å³": 9.9, "guest's moment, μB": 0.0, "relaxation volume, Å³": -1.5, "atoms around the guest (x y z from it, Å)": "Os -1.58 -1.38 1.39; Os -1.58 -1.38 -1.40; Os 1.45 1.45 1.51; Os 1.45 1.45 -1.51; Os 1.48 -1.51 1.45; Os 1.48 -1.51 -1.45; Os -1.31 1.46 -1.66; Os -1.31 1.47 1.66; Al 0.02 2.98 0.00; Al 2.99 0.00 0.00; Al -0.06 -3.01 0.00; Al 0.04 -0.12 3.06; Al 0.04 -0.12 -3.07; Al -3.00 1.48 0.00"}, "path": {"about": "Energies here are r²SCAN's with the quicker settings, over form A, which is the lowest with the final ones. These hops can be repeated without end, and each round advances the guest by 4.24 Å along [1 0 1] on average.", "forms": {"A": {"energy, eV": 0.0, "form": "The guest is on a site of Al, 0.19 Å from its centre. Empty or shared site: Os (2.4 Å from the guest). An atom of Os (2.6 Å from the guest) stands on a site of Al."}, "B": {"energy, eV": 0.99, "form": "The guest is on a site of Os, 0.06 Å from its centre. Empty or shared site: Al (2.6 Å from the guest). An atom of Os (2.5 Å from the guest) stands on a site of Al."}, "C": {"energy, eV": 1.19, "form": "The guest is on a site of Os, 0.07 Å from its centre. Empty or shared site: Al (2.6 Å from the guest). An atom of Os (2.6 Å from the guest) stands on a site of Al."}, "D": {"energy, eV": 0.19, "form": "The guest is on a site of Al, 0.08 Å from its centre. Empty or shared site: Os (2.5 Å from the guest). An atom of Os (4.0 Å from the guest) stands on a site of Al."}, "E": {"energy, eV": 1.53, "form": "The guest is on a site of Al, 0.01 Å from its centre. Empty site: Al (4.2 Å from the guest)."}, "F": {"energy, eV": 1.49, "form": "The guest is on a site of Al, 0.0 Å from its centre. Empty site: Al (3.0 Å from the guest)."}}, "hops": [{"from": "A", "to": "B", "in which": "the guest moves 2.44 Å", "top, eV": 1.86}, {"from": "B", "to": "C", "in which": "an atom of Al moves 3.0 Å", "top, eV": 3.45}, {"from": "C", "to": "D", "in which": "the guest moves 2.5 Å", "top, eV": 1.81}, {"from": "D", "to": "E", "in which": "an atom of Os moves 2.24 Å", "top, eV": 2.32}, {"from": "E", "to": "F", "in which": "an atom of Al moves 3.05 Å", "top, eV": 4.12}, {"from": "F", "to": "E", "in which": "an atom of Al moves 3.05 Å", "top, eV": 4.12}, {"from": "E", "to": "D", "in which": "an atom of Os moves 2.24 Å", "top, eV": 2.32}, {"from": "D", "to": "C", "in which": "the guest moves 2.5 Å", "top, eV": 1.81}, {"from": "C", "to": "B", "in which": "an atom of Al moves 3.0 Å", "top, eV": 3.45}, {"from": "B", "to": "A", "in which": "the guest moves 2.44 Å", "top, eV": 1.86}]}, "notes_on_the_results": {"doubts": ["A host atom's hop limits the path, and atoms can take wrong sites well under its top. Cycles with two host atoms on wrong sites weren't tried, so the barrier is an upper bound."]}, "run_times": ["r²SCAN relaxation of the perfect supercell, in our DFT code (108 atoms): 31 s on 16 vCPUs (AMD EPYC).", "r²SCAN single points at the full cutoff, on the fine mesh with a search for lower electronic states, and on the coarse mesh, in our DFT code, 7 runs (107 to 108 atoms): 32 to 56 s each on one H100.", "single points in PBEsol, RPBE, optB86b-vdW, in our DFT code, 4 runs (107 to 108 atoms): 11 to 24 s each on one H100.", "relaxations of a reference crystal or molecule in each functional, in our DFT code, 8 runs (1 to 2 atoms): 6 to 21 s each on 8 vCPUs (AMD EPYC).", "a search for forms and paths with the learned potential PET-MAD-S 1.6, which only proposes structures (107 atoms): 1,091 s on 8 vCPUs (AMD EPYC).", "a stretch of the search for the lowest path, which is many r²SCAN relaxations and elastic bands, in our DFT code, 2 runs (107 atoms): 260 to 669 s each on one H100.", "a search for forms and paths with the learned potential PET-OMat-S 1.0, which only proposes structures (107 atoms): 712 s on 8 vCPUs (AMD EPYC).", "a search for single sites' forms with the learned potential PET-MAD-S 1.6, which only proposes structures, 2 runs (107 to 108 atoms): 63 to 162 s each on 4 vCPUs (Intel Xeon).", "r²SCAN relaxations of one site, in our DFT code, 2 runs (107 to 108 atoms): 82 to 122 s each on 8 vCPUs (AMD EPYC, AMD EPYC 9755)."]}